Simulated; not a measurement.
{"series": "The ions of MMe3Et, in the gas", "what_changes": "the central atom, M", "about": "These values are gathered from the members' own records, and the series may have further members that aren't given here. A pair of members is compared in the methods that have both. The methods disagree on it if two put it in opposite orders, each by more than any stated margin, and it's otherwise too close to tell if one is within that margin. Signs are counted likewise. A percentage is null where the mean size is within the margin. Agreement between methods doesn't show that they're right.", "quantities": [{"quantity": "the vertical ionisation energy, in eV", "methods_and_checks": ["Single points in PySCF, in a triple-zeta basis with diffuse functions (quadruple zeta for CCSD(T)), on ωB97X-D3(BJ) structures, with a shared spin–orbit shift and, unless the value is vertical, zero-point energy. A member may never have been made. The check that follows covers only the members that are marked as within it. On 58 measured vertical ionisation energies of main-group molecules (all closed-shell, and mostly halides, hydrides and organics), ωB97M-V is off by a mean of 0.14 eV (1.3%), which passes the limit of 3% that was set beforehand, as do its trends."], "members": [{"member": "SiMe3Et", "ωB97M-V": 9.93, "PBE0-D3(BJ)": 9.67, "r²SCAN-D4": 9.5, "B2GP-PLYP-D3(BJ)": 9.91, "CCSD(T)": 10.06}, {"member": "GeMe3Et", "ωB97M-V": 9.61, "PBE0-D3(BJ)": 9.39, "r²SCAN-D4": 9.23, "B2GP-PLYP-D3(BJ)": 9.59, "CCSD(T)": 9.74}, {"member": "SnMe3Et", "ωB97M-V": 9.16, "PBE0-D3(BJ)": 8.93, "r²SCAN-D4": 8.77, "B2GP-PLYP-D3(BJ)": 9.09, "CCSD(T)": 9.24}], "agreement": {"margin": 0.05, "all methods": {"on_each_member's_sign": {"agree": 3, "disagree": 0}, "on_each_pair's_order": {"agree": 3, "disagree": 0}}, "PBE0-D3(BJ) against ωB97M-V": {"on_each_member's_sign": {"agree": 3, "disagree": 0}, "on_each_pair's_order": {"agree": 3, "disagree": 0}, "mean_difference": -0.237, "mean_absolute_difference_as_percent_of_the_mean_size": 2.5, "mean_absolute_difference_in_changes_between_members_as_percent_of_their_mean_size": 5.2}, "r²SCAN-D4 against ωB97M-V": {"on_each_member's_sign": {"agree": 3, "disagree": 0}, "on_each_pair's_order": {"agree": 3, "disagree": 0}, "mean_difference": -0.4, "mean_absolute_difference_as_percent_of_the_mean_size": 4.2, "mean_absolute_difference_in_changes_between_members_as_percent_of_their_mean_size": 6.5}, "B2GP-PLYP-D3(BJ) against ωB97M-V": {"on_each_member's_sign": {"agree": 3, "disagree": 0}, "on_each_pair's_order": {"agree": 3, "disagree": 0}, "mean_difference": -0.0367, "mean_absolute_difference_as_percent_of_the_mean_size": 0.4, "mean_absolute_difference_in_changes_between_members_as_percent_of_their_mean_size": 6.5}, "CCSD(T) against ωB97M-V": {"on_each_member's_sign": {"agree": 3, "disagree": 0}, "on_each_pair's_order": {"agree": 3, "disagree": 0}, "mean_difference": 0.113, "mean_absolute_difference_as_percent_of_the_mean_size": 1.2, "mean_absolute_difference_in_changes_between_members_as_percent_of_their_mean_size": 6.5}}}, {"quantity": "the adiabatic ionisation energy, in eV", "methods_and_checks": ["Single points in PySCF, in a triple-zeta basis with diffuse functions (quadruple zeta for CCSD(T)), on ωB97X-D3(BJ) structures, with a shared spin–orbit shift and, unless the value is vertical, zero-point energy. A member may never have been made. Each ion has the lowest form that any start reached. Other isomers weren't searched for, and may lie lower. The check that follows covers only the members that are marked as within it. On 34 measured adiabatic ionisation energies of main-group molecules (mostly small hydrides, halides and alkyls, and none of Ga, In, Sn or Zn), ωB97M-V is off by a mean of 0.16 eV (1.6%), which passes the limit of 3% that was set beforehand, as do its trends."], "members": [{"member": "SiMe3Et", "ωB97M-V": 8.8, "PBE0-D3(BJ)": 8.63, "r²SCAN-D4": 8.52, "B2GP-PLYP-D3(BJ)": 8.78, "CCSD(T)": 8.93}, {"member": "GeMe3Et", "ωB97M-V": 8.5, "PBE0-D3(BJ)": 8.36, "r²SCAN-D4": 8.25, "B2GP-PLYP-D3(BJ)": 8.5, "CCSD(T)": 8.66}, {"member": "SnMe3Et", "ωB97M-V": 8.13, "PBE0-D3(BJ)": 7.97, "r²SCAN-D4": 7.86, "B2GP-PLYP-D3(BJ)": 8.09, "CCSD(T)": 8.24}], "agreement": {"margin": 0.05, "all methods": {"on_each_member's_sign": {"agree": 3, "disagree": 0}, "on_each_pair's_order": {"agree": 3, "disagree": 0}}, "PBE0-D3(BJ) against ωB97M-V": {"on_each_member's_sign": {"agree": 3, "disagree": 0}, "on_each_pair's_order": {"agree": 3, "disagree": 0}, "mean_difference": -0.157, "mean_absolute_difference_as_percent_of_the_mean_size": 1.8, "mean_absolute_difference_in_changes_between_members_as_percent_of_their_mean_size": 4.5}, "r²SCAN-D4 against ωB97M-V": {"on_each_member's_sign": {"agree": 3, "disagree": 0}, "on_each_pair's_order": {"agree": 3, "disagree": 0}, "mean_difference": -0.267, "mean_absolute_difference_as_percent_of_the_mean_size": 3.1, "mean_absolute_difference_in_changes_between_members_as_percent_of_their_mean_size": 4.5}, "B2GP-PLYP-D3(BJ) against ωB97M-V": {"on_each_member's_sign": {"agree": 3, "disagree": 0}, "on_each_pair's_order": {"agree": 3, "disagree": 0}, "mean_difference": -0.02, "mean_absolute_difference_as_percent_of_the_mean_size": 0.2, "mean_absolute_difference_in_changes_between_members_as_percent_of_their_mean_size": 6.0}, "CCSD(T) against ωB97M-V": {"on_each_member's_sign": {"agree": 3, "disagree": 0}, "on_each_pair's_order": {"agree": 3, "disagree": 0}, "mean_difference": 0.133, "mean_absolute_difference_as_percent_of_the_mean_size": 1.6, "mean_absolute_difference_in_changes_between_members_as_percent_of_their_mean_size": 7.5}}}, {"quantity": "the peak of the total cross section for ionisation by electrons, in Å²", "methods_and_checks": ["The binary-encounter-Bethe (BEB) model, on PySCF's Hartree–Fock orbitals with its threshold moved to DFT's ionisation energy, or on G₀W₀'s levels from ωB97X-D3(BJ). Both have core potentials beyond Ne. On 13 measured peak cross sections of main-group molecules (etchants, CO2 and halides of Si, Ga, Ge and Sn), BEB on Hartree–Fock's levels is off by a mean of 1.54 Å² (20.6%), and it misses the limits that were set beforehand (20% in values, 50% in their differences, and 85% of those with the right sign). On those 13, BEB on G₀W₀'s levels is off by 22.7%, and misses the limits too. On 7 more (alcohols, oxides of nitrogen and C2H2), which are too few to judge, the two are off by 12.5% and 20.6%, or 16.1% and 19.5% with a rough value for SiMe4."], "members": [{"member": "SiMe3Et", "BEB on Hartree–Fock's levels": 17.6, "BEB on G₀W₀'s levels": 19.4}, {"member": "GeMe3Et", "BEB on Hartree–Fock's levels": 17.9, "BEB on G₀W₀'s levels": 19.8}, {"member": "SnMe3Et", "BEB on Hartree–Fock's levels": 18.6, "BEB on G₀W₀'s levels": 20.5}], "agreement": {"BEB on G₀W₀'s levels against BEB on Hartree–Fock's levels": {"on_each_member's_sign": {"agree": 3, "disagree": 0}, "on_each_pair's_order": {"agree": 3, "disagree": 0}, "mean_difference": 1.87, "mean_absolute_difference_as_percent_of_the_mean_size": 10.4, "mean_absolute_difference_in_changes_between_members_as_percent_of_their_mean_size": 10.0}}}, {"quantity": "the mean static electronic polarisability, in Å³", "methods_and_checks": ["ωB97M-V without its VV10 term, in PySCF, with all electrons in x2c-TZVPPall and diffuse functions. The polarisability is the electronic part alone, from the dipole in small static fields. The check that follows covers only the members that are marked as within it. On 16 measured polarisabilities (of hydrides, halides, three metallocenes and OsO4), ωB97M-V is off by a mean of 0.31 Å³ (3.6%), which passes the limit of 6% that was set beforehand, as do its trends."], "members": [{"member": "SiMe3Et", "ωB97M-V": 13.4}, {"member": "GeMe3Et", "ωB97M-V": 14.1}, {"member": "SnMe3Et", "ωB97M-V": 15.6}]}]}